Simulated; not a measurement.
{"formula": "MoCrPt6", "space_group": "P4/mmm", "property": "Bader charges", "method": {"name": "r²SCAN, with Bader's analysis of the density", "program": "our DFT code", "known_error": "In our tests on over 100 crystals, our DFT code's and VASP's mean charges of an element differed by 0.01 e in the median, and by about 0.3 e at most, in perchlorates, where our DFT code's match a calculation with all the electrons."}, "notes": ["Sites are numbered by element in the order of the structure's list, and are given only where an element's atoms differ by 0.05 e or more.", "A Bader charge is not an oxidation state: in a salt it's usually smaller, and in an alloy it also counts how the atoms share the space.", "Our own script averages the atoms' charges, and gives any maximum of the density on a bond between two like atoms of a non-metal or metalloid to those atoms.", "Electrons between the atoms, as in an electride, count as an atom's unless the density has a maximum there.", "The values leave out spin–orbit coupling.", "The remaining notes are on the crystal's structure and ground state.", "r²SCAN puts the magnetic metals Cr, Fe and Co too low in energy beside many of their compounds, so one that has been made can seem unstable, most of all where that element is among its competing phases.", "r²SCAN can give a metal moments that are too large, or that the real one lacks, and can choose the wrong order."], "structure": {"cell": {"a": 3.919, "c": 7.868}, "sites": [["Mo", "1a", 0, 0, 0], ["Cr", "1b", 0, 0, 0.5], ["Pt", "1c", 0.5, 0.5, 0], ["Pt", "1d", 0.5, 0.5, 0.5], ["Pt", "4i", 0, 0.5, 0.2461]], "relaxed_in": "r²SCAN", "starting_structure": "a calculated one from the Alexandria database"}, "values": {"mean_charges_e": {"Mo": 1.29, "Cr": 1.12, "Pt": -0.4}, "charges_of_unlike_sites_e": {"Pt1": -0.38, "Pt2": -0.44, "Pt3": -0.4}, "mean_basin_volumes_Å3": {"Mo": 12.1, "Cr": 9.9, "Pt": 16.5}}, "ground_state": {"method": "r²SCAN", "program": "our DFT code", "energy_above_hull_meV_per_atom": 25, "magnetic_order": "ferromagnetic"}, "run_times": {"this_property": ["Our DFT code, r²SCAN single point with Bader charges (8 atoms, 784 k-points, spin-polarised): 1.7 min on 4 vCPUs (AMD EPYC)."]}}